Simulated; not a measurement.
{"formula": "PdPtAuBi", "space_group": "F-43m", "property": "optical response and colour of a metal", "method": {"name": "r²SCAN", "program": "dft", "known_error": "In our tests on 21 metals, its reflectance near 633 nm missed the measured one by 4 percentage points in the median, but by 19 to 28 in copper, TiN and AuAl₂, and in an earlier test by 38 in VN."}, "notes": ["The spectrum is that of independent particles, without local fields or spin–orbit coupling. The free electrons' damping isn't calculated, but taken as 0.1 eV. The transitions between bands are smeared by 0.1 eV, and their lifetimes, which would smooth peaks and dips, are left out.", "A reflectance is a flat surface's at normal incidence, and the colour is that of its mirror reflection in daylight. They and ε are means over polarisations. The film is free-standing and has that mean ε, and the sunlight is AM1.5G. The sphere is far smaller than the wavelength, and a value for a range is a mean over photon energy.", "r²SCAN puts the filled d bands of Au too high, so any transitions from them begin too low, in a true metal by some tenths of an eV.", "The lowest plasmon is taken as the first energy at which ε₁ rises through zero with an ε₂ under 2, or under 5 if that zero is sharp. The strongest peak of energy loss can lie far higher. Over 8 eV ε₁ often grazes zero, so the plasmon can be many eV wide, and another zero could have counted. Its energy hasn't been tested against measurement."], "values": {"unscreened_plasma_energy_of_free_electrons_eV": 5.69, "lowest_plasmon_eV": 11.25, "interband_onset_eV": null, "reflectance_percent": {"450 nm": 60, "550 nm": 58, "633 nm": 57, "650 nm": 56}, "permittivity_at_633_nm": {"ε1": 3.1, "ε2": 27}, "interband_ε2": {"0.5 eV": 25, "0.75 eV": 69, "1 eV": 33, "1.25 eV": 16, "1.5 eV": 11, "2 eV": 27, "3 eV": 11, "5 eV": 8.0}, "colour_CIELAB": {"L*": 80, "a*": 1, "b*": -1, "C*": 1}, "sunlight_absorbed_by_an_opaque_piece_percent": 39, "daylight_through_a_10_nm_film_percent": 19, "absorption_of_a_small_sphere_in_water_um2_per_um3": {"400 to 700 nm": 14, "700 to 1350 nm": 6.3}, "mean_interband_ε2_from_800_to_2500_nm": 33}, "structure": {"cell": {"a": 6.651}, "sites": [["Pd", "4a", 0, 0, 0], ["Pt", "4b", 0.5, 0.5, 0.5], ["Au", "4c", 0.25, 0.25, 0.25], ["Bi", "4d", 0.75, 0.75, 0.75]], "relaxed_in": "r²SCAN", "starting_structure": "a calculated one from the Alexandria database"}, "ground_state": {"method": "r²SCAN", "program": "dft", "energy_above_hull_meV_per_atom": 109, "magnetic_order": "none"}, "notes_on_the_results": {"notes": ["The mean ε₁ first rises through zero at 1.50 eV, but with an ε₂ of 12 that is too damped to count as a plasmon. The lowest zero that is sharp, or has little loss, is the plasmon at 11.25 eV.", "Up to 8 eV, the mean ε₂ of the transitions between bands has local peaks of 70 at 0.8 eV, 27 at 2.0 eV, 13 at 4.4 eV and 6.2 at 6.8 eV. It is already over 1 at 0.3 eV, the lowest energy that is looked at, so no onset is given. A clear window, in which it stays under 1 just above the plasmon, is looked for only where the plasmon lies under 5 eV.", "Between 0.5 and 5 eV, a small sphere of it in water absorbs with its most prominent peak at 1.46 eV, where its cross-section for each volume is 13 μm² per μm³ and ε is −2.6 + 12i. By 5 eV that cross-section has risen further, to 67. The sphere's plasmon needs ε₁ near −3.5 and a small ε₂."]}, "run_times": {"this_property": ["r²SCAN single point with independent-particle optics (4 atoms, 9×9×9 k-mesh, 69 bands, k·p interpolation between the k-points): 25 s on 4 vCPUs (AMD EPYC)."]}}